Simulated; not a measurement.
{"film": "amorphous InGaZnO₄ of low density (5.24 g/cm³)", "defect": "one added H", "series": "Added H atoms in amorphous InGaZnO₄ of low density (5.24 g/cm³), from site to site", "method": "Plane-wave PAW DFT in our DFT code, at the one k-point (¼, ¼, ¼) and at the film's own fixed lattice. r²SCAN found the structures, with the middle of a smooth cutoff at 330 eV in the searches and then at 540 eV. HSE06, DD-PBE0 and HISS are single points at those structures, at 510 eV. DD-PBE0 has 1/ε∞ = 0.307 of exact exchange, by the film's calculated ε∞, and HISS is a double range-separated hybrid. An even number of electrons was relaxed without spin, and then tested for a lower magnetic state in r²SCAN, but in the hybrids only at saddles with a narrow gap. \"HSE06, relaxed\" is no single point, but has each structure converged again in HSE06. At each charge DFT relaxed starting structures about the site, and for a full shell that stayed there a learned potential proposed more. The lowest form at the site was taken, which needn't be the lowest in the cell. Where hops were searched, it then settled, step by step, into any lower minimum that it reaches with its electrons kept, either over less than 0.2 eV or, if that minimum is no hop away, by a way no higher than its lowest hop. Values are for the settled form unless they say otherwise. H was searched throughout one sphere, of radius 3.5 Å about an O, so its forms lie at different places. At +1 it's a hydroxyl. At −1 it was searched as H⁻ on metal, and separately as a hydroxyl beside two electrons that metals trap within 4.2 Å of the H, and a level takes the lower of those in each method unless it says otherwise. That second search mostly began by drawing two metals together as the O between them made way. It had no learned potential, hops or settling, so how fast its form arises is unknown, and charge 0 wasn't started from it. A hop moves an O or H by over 1.5 Å to another site, or changes what an H is bonded to. It keeps any trapped electrons at every minimum and saddle on its way, and in r²SCAN has a barrier back of at least 0.15 eV. Its barrier is r²SCAN's highest saddle over the start, with no zero-point energy or correction for images. Where it has several, those within 0.1 eV of that one were tested too, and some lower ones, as where its prefactor is large. Its rate adds the waiting time over any of them that lengthens the wait by a quarter or more in some method. An untested one may still be the slowest. A rate is along that one way, and counts no time in any minimum but the start. A hop's end may fall further. A single hop may be undone, so these aren't the activation energies of diffusion. Climbing-image nudged elastic bands (NEBs) ran towards the likeliest neighbouring minima. A saddle was sought at each hump, and any that converged was relaxed down both sides, until saddles, or NEBs with no hump, joined the two ends, or a few rounds had run. The lowest hops found are given, with each sort of end in turn. Rates are from harmonic transition-state theory with quantum modes and no thermal expansion, times Skodje and Truhlar's tunnelling factor for a parabolic barrier. A prefactor is one saddle's rate divided by exp(−barrier/kT), so it includes the zero-point energy, which the barrier leaves out. Every method's rate has r²SCAN's prefactor, in which any other mode within 15 cm⁻¹ of zero counts as 15. The modes are the whole cell's, at the lower cutoff. Structures and charges are r²SCAN's. In, Ga and Zn count as bonded to O within 2.65, 2.35 and 2.5 Å, and to H within 2.45, 2.2 and 2.25. A bond to O is broken or made if it passes that by 0.15 Å on both sides. Coordinates are in Å from the O, the vacant site, the H or the middle of two H.", "film's_making": "The film is modelled by 8 cubic, periodic and stoichiometric cells of 168 atoms, with no surface and no hydrogen of their own. A learned potential cooled each from a melt, at 10 K/ps from 1,900 to 700 K, in a swollen box that it then released, which left it less dense, with wider voids. r²SCAN relaxed the cells to zero pressure, though a cube keeps a shear stress of about 1 GPa, and aged them: it put a vacancy (neutral, and +2) or a proton at each O, or a hydride beside each metal atom, relaxed, undid that and relaxed again, and kept any form that was over 0.04 eV lower with no O–O or metal–metal bond. A wider search can still find lower ones. A sputtered or ALD film isn't made so, and its structure may differ.", "known_errors": "At 34 sites r²SCAN's search was repeated with twice the effort and another seed. Of their 50 lowest barriers, 37 stayed within 0.05 eV. The rest moved by a median of 24%, and three several-fold, mostly as the defect began in another form. At the full cutoff and with opposite finite differences, 12 hops' r²SCAN prefactors moved by 0.08 of a decade (root mean square; 20%), but the harmonic approximation itself wasn't tested. Converged again in cells eight times as large, in r²SCAN at the lower cutoff, 61 barriers moved by 0.10 eV (root mean square; 12% of their mean), and most where the defect rearranges the film widely. Nine more had saddles whose filled level lay over r²SCAN's conduction edge or within 0.3 eV of it, and at least four of those ionised. Even with their electrons kept at the defect, the nine fell by 25% on average (17% in HSE06 at those structures), and two by over 75%. At the same structures, 31 r²SCAN barriers differed in VASP by 0.05 eV (root mean square; 6%). Against the RPA at the same structures, 36 barriers of defects with H were on average 12% lower in r²SCAN, and 7 to 8% in HSE06 and DD-PBE0, while HISS's scattered by 12%. For 24 of bare vacancies, the root mean square difference was 5% in HSE06 and DD-PBE0, 10% in r²SCAN and 14% in HISS. ", "lab_check": "We found no measurement of single hops in a film, or of H⁻'s, so only H⁺'s long-range diffusion was tested. For H⁺ in crystalline In₂O₃, HSE06's diffusivity at 450 °C was 6 times the measured one, within our bar of 30 times, but its activation energy was 44% (0.21 eV) too high, which misses our bar of 25%. In amorphous InGaZnO₄, HSE06's diffusivity (a geometric mean of eight cells) was off from four measured ones by a factor of 12 (from the logarithms' root mean square), within the bar of 30, being about 12 times too low at 100 °C and 19 times too high at 400. Its activation energy was 54% (0.44 eV) over the slope through those four, which misses the bar of 25%, and the other methods' were 46 to 68% over. The search was widened after the first comparison, in which HSE06 had a factor of 14 and 61%. The four are from one study, by way of a later paper's figure, of films rich in H whose ratio we took to be 1:1:1, and don't lie on one line: deuterium's slope up to 200 °C is 0.89 eV, and H's from 300 °C is 1.29. In crystalline ZnO, where we set no bar as measured slopes disagree, HSE06's diffusivity at 300 °C was about 85 times two measured ones, which traps may lower. Models of films' anneals and transistors' drift that were built on like calculations have missed their tests against measurements.", "cell": {"atoms": "In24 Ga24 Zn24 O96", "side_Å": 13.5, "film's_density_g/cm³": 5.24}, "site": "cell 4, site 157, an O that was chosen at random, apart from its cell's others", "charges": [{"charge": "+1", "start": {"hydrogen_is": "a hydroxyl", "hydrogen": [{"nearest_O_Å": 0.97, "next_O_Å": 2.48, "between_those_O_Å": 2.82, "nearest_O's_metals": "Zn at 1.97 Å (4 O), Zn at 2.17 Å (4 O), In at 2.20 Å (5 O)", "Bader_charge_e": 0.58}]}, "search": "15 relaxations at neighbouring places, 43 NEBs and 68 saddles", "hops": [{"hop": "the proton moves to another O", "saddles_on_the_way": 1, "H_moves_Å": [2.49], "film's_change": {"furthest_move": "O by 0.35 Å"}, "saddle": {"its_unstable_mode_moves_most": "H", "hydrogen": [{"nearest_O_Å": 1.168, "next_O_Å": 1.3, "between_those_O_Å": 2.42, "nearest_O's_metals": "In at 2.11 Å (5 O), In at 2.14 Å (5 O), In at 2.34 Å (5 O)", "Bader_charge_e": 0.61}], "atoms_within_3.5_Å_of_the_moving_H_xyz": "H 0.00 0.00 0.00; O 0.90 -0.74 -0.04; O -0.75 0.95 0.50; In 0.74 0.51 1.93; In 1.11 -1.00 -2.12; Zn -2.60 0.80 0.10; O 1.96 1.96 1.10; O 1.52 1.34 -2.27; In 1.90 -2.37 0.95; O -0.63 -0.35 -3.11; Zn 1.74 2.60 -0.84; Zn -0.92 3.11 0.68; O 1.49 -1.24 2.71", "imaginary_wavenumber_cm⁻¹": 872}, "end": {"hydrogen_is": "a hydroxyl", "hydrogen": [{"nearest_O_Å": 0.97, "next_O_Å": 2.55, "between_those_O_Å": 2.79, "nearest_O's_metals": "In at 2.17 Å (5 O), In at 2.20 Å (5 O), In at 2.31 Å (5 O)", "Bader_charge_e": 0.58}]}, "end_over_the_start_eV": {"r²SCAN": 0.51, "HSE06": 0.54, "DD-PBE0": 0.57, "HISS": 0.62, "HSE06, relaxed": 0.54}, "barrier_eV": {"r²SCAN": 0.7, "HSE06": 0.73, "DD-PBE0": 0.78, "HISS": 0.88, "HSE06, relaxed": 0.73}, "barrier's_range_across_methods": {"eV": 0.17, "percent_of_their_mean": 23}, "zero-point_change_eV": -0.15, "rates": {"100 °C": {"prefactor_THz": 620.0, "log10_of_the_rate_per_second": {"r²SCAN": 5.3, "HSE06": 4.9, "DD-PBE0": 4.2, "HISS": 3.0, "HSE06, relaxed": 4.9}, "range_in_decades": 2.4, "H's_rate_over_D's": 3.8}, "250 °C": {"prefactor_THz": 170.0, "log10_of_the_rate_per_second": {"r²SCAN": 7.5, "HSE06": 7.2, "DD-PBE0": 6.7, "HISS": 5.8, "HSE06, relaxed": 7.2}, "range_in_decades": 1.7, "H's_rate_over_D's": 2.7}, "400 °C": {"prefactor_THz": 88.0, "log10_of_the_rate_per_second": {"r²SCAN": 8.7, "HSE06": 8.4, "DD-PBE0": 8.1, "HISS": 7.4, "HSE06, relaxed": 8.5}, "range_in_decades": 1.3, "H's_rate_over_D's": 2.3}}}, {"hop": "the proton moves to another O", "saddles_on_the_way": 1, "H_moves_Å": [1.87], "film's_change": {"furthest_move": "O by 0.38 Å"}, "saddle": {"its_unstable_mode_moves_most": "H", "hydrogen": [{"nearest_O_Å": 1.261, "next_O_Å": 1.27, "between_those_O_Å": 2.52, "nearest_O's_metals": "Zn at 1.95 Å (4 O), Zn at 2.06 Å (4 O), In at 2.08 Å (5 O)", "Bader_charge_e": 0.6}], "atoms_within_3.5_Å_of_the_moving_H_xyz": "H 0.00 0.00 0.00; O -0.23 0.61 -1.08; O 0.00 -0.48 1.18; Zn -0.32 1.45 1.84; Zn -2.18 0.54 -0.97; Zn -1.85 -1.00 1.26; O -2.10 1.04 1.04; O 2.31 -0.56 -1.01; Zn 2.49 0.75 0.37; O 0.99 2.35 0.74; In 0.64 -0.46 -2.64; Zn 0.58 2.50 -1.22; O 0.13 -2.30 -1.89; O -2.51 -1.45 -0.74; In 1.32 -1.45 2.67; O 2.66 0.08 2.24", "imaginary_wavenumber_cm⁻¹": 1265}, "end": {"hydrogen_is": "a hydroxyl", "hydrogen": [{"nearest_O_Å": 0.976, "next_O_Å": 2.32, "between_those_O_Å": 2.83, "nearest_O's_metals": "Zn at 2.03 Å (4 O), Zn at 2.08 Å (4 O), In at 2.13 Å (5 O)", "Bader_charge_e": 0.59}]}, "end_over_the_start_eV": {"r²SCAN": 0.22, "HSE06": 0.24, "DD-PBE0": 0.25, "HISS": 0.27, "HSE06, relaxed": 0.24}, "barrier_eV": {"r²SCAN": 0.74, "HSE06": 0.81, "DD-PBE0": 0.87, "HISS": 0.95, "HSE06, relaxed": 0.82}, "barrier's_range_across_methods": {"eV": 0.21, "percent_of_their_mean": 26}, "zero-point_change_eV": -0.13, "rates": {"100 °C": {"prefactor_THz": 670.0, "log10_of_the_rate_per_second": {"r²SCAN": 4.8, "HSE06": 3.8, "DD-PBE0": 3.1, "HISS": 1.9, "HSE06, relaxed": 3.8}, "range_in_decades": 2.9, "H's_rate_over_D's": 7.8}, "250 °C": {"prefactor_THz": 110.0, "log10_of_the_rate_per_second": {"r²SCAN": 6.9, "HSE06": 6.2, "DD-PBE0": 5.7, "HISS": 4.8, "HSE06, relaxed": 6.2}, "range_in_decades": 2.1, "H's_rate_over_D's": 3.7}, "400 °C": {"prefactor_THz": 46.0, "log10_of_the_rate_per_second": {"r²SCAN": 8.1, "HSE06": 7.6, "DD-PBE0": 7.2, "HISS": 6.5, "HSE06, relaxed": 7.6}, "range_in_decades": 1.6, "H's_rate_over_D's": 2.7}}}, {"hop": "the proton moves to another O", "saddles_on_the_way": 3, "H_moves_Å": [3.86], "film's_change": {"furthest_move": "In by 1.17 Å", "move_over_0.5_Å": "1 In", "bonds_broken": "1 In–O", "bonds_made": "2 In–O"}, "saddle": {"its_unstable_mode_moves_most": "H", "hydrogen": [{"nearest_O_Å": 1.251, "next_O_Å": 1.27, "between_those_O_Å": 2.46, "nearest_O's_metals": "Zn at 2.06 Å (4 O), Zn at 2.07 Å (5 O), In at 2.16 Å (5 O)", "Bader_charge_e": 0.6}], "atoms_within_3.5_Å_of_the_moving_H_xyz": "H 0.00 0.00 0.00; O -0.15 1.21 0.30; O 0.16 -0.97 -0.80; Zn 0.08 0.93 -1.72; O -1.98 -0.81 1.35; O 1.10 -1.54 1.78; Zn -1.44 -1.60 -1.69; In 1.80 -2.10 -0.15; In -1.99 1.36 1.40; O -1.66 0.32 -2.28; Ga -0.63 -1.45 2.40; Zn 0.62 2.90 1.20; O 3.16 -0.66 -0.79; O 1.54 1.69 -2.54; O -0.21 0.04 3.45", "imaginary_wavenumber_cm⁻¹": 1287}, "end": {"hydrogen_is": "a hydroxyl", "hydrogen": [{"nearest_O_Å": 0.979, "next_O_Å": 2.07, "between_those_O_Å": 3.04, "nearest_O's_metals": "Zn at 2.09 Å (5 O), Zn at 2.11 Å (4 O), In at 2.24 Å (5 O)", "Bader_charge_e": 0.58}]}, "end_over_the_start_eV": {"r²SCAN": 0.17, "HSE06": 0.22, "DD-PBE0": 0.27, "HISS": 0.31, "HSE06, relaxed": 0.22}, "barrier_eV": {"r²SCAN": 1.02, "HSE06": 1.11, "DD-PBE0": 1.2, "HISS": 1.32, "HSE06, relaxed": 1.1}, "barrier's_range_across_methods": {"eV": 0.31, "percent_of_their_mean": 27}, "zero-point_change_eV": -0.15, "rates": {"100 °C": {"prefactor_THz": 3000.0, "log10_of_the_rate_per_second": {"r²SCAN": 1.8, "HSE06": 0.5, "DD-PBE0": -0.7, "HISS": -2.4, "HSE06, relaxed": 0.6}, "range_in_decades": 4.1, "H's_rate_over_D's": 8.3}, "250 °C": {"prefactor_THz": 440.0, "log10_of_the_rate_per_second": {"r²SCAN": 4.9, "HSE06": 3.9, "DD-PBE0": 3.1, "HISS": 1.9, "HSE06, relaxed": 4.0}, "range_in_decades": 2.9, "H's_rate_over_D's": 3.8}, "400 °C": {"prefactor_THz": 180.0, "log10_of_the_rate_per_second": {"r²SCAN": 6.7, "HSE06": 6.0, "DD-PBE0": 5.3, "HISS": 4.4, "HSE06, relaxed": 6.0}, "range_in_decades": 2.3, "H's_rate_over_D's": 2.7}}}]}, {"charge": "−1", "start": {"hydrogen_is": "H on metal", "hydrogen": [{"nearest_O_Å": 2.709, "its_metals": "Zn at 1.60 Å (3 O)", "Bader_charge_e": -0.45}]}, "search": "22 relaxations at neighbouring places, 15 NEBs and 22 saddles", "ionising": "It can give electrons to the conduction band, as it becomes a hydroxyl. In r²SCAN the lowest such way found has its top 0.95 eV over the start. That is only an upper bound, and has no rate, since the band lies well over its true edge at this k-point.", "hops": [{"hop": "H moves among the metals", "saddles_on_the_way": 1, "H_moves_Å": [3.19], "film's_change": {"furthest_move": "Zn by 0.95 Å", "move_over_0.5_Å": "1 Zn, 1 Ga and 1 O", "bonds_broken": "1 Ga–O", "bonds_made": "1 Zn–O"}, "saddle": {"its_unstable_mode_moves_most": "H", "hydrogen": [{"nearest_O_Å": 2.604, "its_metals": "Zn at 1.69 Å (3 O), In at 2.40 Å (5 O)", "Bader_charge_e": -0.48}], "atoms_within_3.5_Å_of_the_moving_H_xyz": "H 0.00 0.00 0.00; Zn -0.86 1.23 -0.77; In 1.85 1.39 0.63; O 0.65 2.42 -0.71; O -2.74 0.92 -0.15; O -1.69 -2.35 -0.46; O 2.81 0.34 -0.94; O 2.77 -0.21 1.76; In 0.01 -3.33 -0.11; In -3.23 -1.17 0.33; O 1.10 2.17 2.49", "imaginary_wavenumber_cm⁻¹": 91}, "end": {"hydrogen_is": "H on metal", "hydrogen": [{"nearest_O_Å": 2.696, "its_metals": "Ga at 1.59 Å (3 O)", "Bader_charge_e": -0.43}]}, "end_over_the_start_eV": {"r²SCAN": -0.36, "HSE06": -0.34, "DD-PBE0": -0.36, "HISS": -0.41, "HSE06, relaxed": -0.33}, "barrier_eV": {"r²SCAN": 0.24, "HSE06": 0.29, "DD-PBE0": 0.31, "HISS": 0.37, "HSE06, relaxed": 0.29}, "barrier's_range_across_methods": {"eV": 0.13, "percent_of_their_mean": 42}, "zero-point_change_eV": -0.04, "rates": {"100 °C": {"prefactor_THz": 14.0, "log10_of_the_rate_per_second": {"r²SCAN": 9.9, "HSE06": 9.2, "DD-PBE0": 8.9, "HISS": 8.2, "HSE06, relaxed": 9.2}, "range_in_decades": 1.7, "H's_rate_over_D's": 1.2}, "250 °C": {"prefactor_THz": 12.0, "log10_of_the_rate_per_second": {"r²SCAN": 10.8, "HSE06": 10.2, "DD-PBE0": 10.0, "HISS": 9.5, "HSE06, relaxed": 10.2}, "range_in_decades": 1.2, "H's_rate_over_D's": 1.2}, "400 °C": {"prefactor_THz": 11.0, "log10_of_the_rate_per_second": {"r²SCAN": 11.2, "HSE06": 10.8, "DD-PBE0": 10.7, "HISS": 10.3, "HSE06, relaxed": 10.8}, "range_in_decades": 0.9, "H's_rate_over_D's": 1.1}}}, {"hop": "H moves among the metals", "saddles_on_the_way": 1, "H_moves_Å": [1.97], "film's_change": {"furthest_move": "Zn by 0.91 Å", "move_over_0.5_Å": "1 Zn", "bonds_made": "1 Zn–O"}, "saddle": {"its_unstable_mode_moves_most": "H", "hydrogen": [{"nearest_O_Å": 2.694, "its_metals": "In at 2.08 Å (4 O), Zn at 2.15 Å (3 O)", "Bader_charge_e": -0.5}], "atoms_within_3.5_Å_of_the_moving_H_xyz": "H 0.00 0.00 0.00; In 0.09 -2.05 0.35; Zn -0.86 1.94 -0.37; O -1.92 -1.89 0.09; O 0.60 2.99 0.04; O -2.63 1.61 0.32; O 2.17 -2.17 0.49; Zn -2.22 -1.37 -1.78; O 2.91 1.18 -0.46; In 2.12 2.26 1.19; In -3.26 -0.46 0.83; O 2.08 -1.03 -2.54; O -1.18 -0.70 -3.20", "imaginary_wavenumber_cm⁻¹": 175}, "end": {"hydrogen_is": "H on metal", "hydrogen": [{"nearest_O_Å": 2.762, "its_metals": "In at 1.82 Å (4 O)", "Bader_charge_e": -0.45}]}, "end_over_the_start_eV": {"r²SCAN": -0.13, "HSE06": -0.08, "DD-PBE0": -0.06, "HISS": -0.01, "HSE06, relaxed": -0.08}, "barrier_eV": {"r²SCAN": 0.25, "HSE06": 0.33, "DD-PBE0": 0.37, "HISS": 0.48, "HSE06, relaxed": 0.33}, "barrier's_range_across_methods": {"eV": 0.22, "percent_of_their_mean": 64}, "zero-point_change_eV": -0.08, "rates": {"100 °C": {"prefactor_THz": 47.0, "log10_of_the_rate_per_second": {"r²SCAN": 10.2, "HSE06": 9.3, "DD-PBE0": 8.7, "HISS": 7.2, "HSE06, relaxed": 9.3}, "range_in_decades": 3.0, "H's_rate_over_D's": 1.6}, "250 °C": {"prefactor_THz": 28.0, "log10_of_the_rate_per_second": {"r²SCAN": 11.0, "HSE06": 10.3, "DD-PBE0": 9.9, "HISS": 8.8, "HSE06, relaxed": 10.3}, "range_in_decades": 2.2, "H's_rate_over_D's": 1.4}, "400 °C": {"prefactor_THz": 22.0, "log10_of_the_rate_per_second": {"r²SCAN": 11.4, "HSE06": 10.9, "DD-PBE0": 10.6, "HISS": 9.8, "HSE06, relaxed": 10.9}, "range_in_decades": 1.7, "H's_rate_over_D's": 1.2}}}]}], "note_on_the_runs": "A run of rough relaxations has up to four, with the time of all and the steps of the longest.", "run_times": ["rough r²SCAN relaxations of a search, in our DFT code, 10 runs (169 atoms): 150 to 913 s each on 8 vCPUs (AMD EPYC, Intel Xeon).", "rough r²SCAN bands, with their saddles and descents, in our DFT code, 58 runs (169 atoms): 214 to 3,404 s each on 8 vCPUs (AMD EPYC, Intel Xeon).", "r²SCAN saddle search and single point, in our DFT code, 6 runs (169 atoms): 310 to 651 s each on 8 vCPUs (AMD EPYC).", "single points in HSE06, DD-PBE0, HISS, with the search for lower states, in our DFT code, 8 runs (169 atoms): 38 to 60 s each on one H200.", "HSE06 saddle search and single point, in our DFT code, 5 runs (169 atoms): 32 to 49 s each on one H200.", "r²SCAN relaxation and single point, in our DFT code, 5 runs (169 atoms): 273 to 318 s each on 8 vCPUs (AMD EPYC).", "HSE06 relaxation and single point, in our DFT code (169 atoms): 24 s on one H100.", "the whole cell's rough r²SCAN force constants, by finite differences, in our DFT code, 2 runs (169 atoms): 194 to 234 s each on one H100.", "the whole cell's rough r²SCAN force constants, by finite differences, in our DFT code, 5 runs (169 atoms): 187 to 228 s each on one H200.", "single points in HSE06, DD-PBE0, HISS, with the search for lower states, in our DFT code, 2 runs (169 atoms): 42 to 55 s each on one H100.", "HSE06 relaxation and single point, in our DFT code, 4 runs (169 atoms): 22 to 36 s each on one H200."]}